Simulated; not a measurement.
{"formula": "Zr4MnRu3", "space_group": "P4/mmm", "property": "optical response and colour of a metal", "method": {"name": "r²SCAN", "program": "dft", "known_error": "In our tests on 21 metals, its reflectance near 633 nm missed the measured one by 4 percentage points in the median, but by 19 to 28 in copper, TiN and AuAl₂, and in an earlier test by 38 in VN."}, "notes": ["The spectrum is that of independent particles, without local fields or spin–orbit coupling. The free electrons' damping isn't calculated, but taken as 0.1 eV. The transitions between bands are smeared by 0.1 eV, and their lifetimes, which would smooth peaks and dips, are left out.", "A reflectance is a flat surface's at normal incidence, and the colour is that of its mirror reflection in daylight. They and ε are means over polarisations. The film is free-standing and has that mean ε, and the sunlight is AM1.5G. The sphere is far smaller than the wavelength, and a value for a range is a mean over photon energy. The dip is the lowest clear local minimum from 390 to 750 nm, and its place is only rough.", "These are the figures of the magnetic order that is given, and can change much with that order. The plasma energy and colour can be far off if the moments are false.", "The lowest plasmon is taken as the first energy at which ε₁ rises through zero with an ε₂ under 2, or under 5 if that zero is sharp. The strongest peak of energy loss can lie far higher. Over 8 eV ε₁ often grazes zero, so the plasmon can be many eV wide, and another zero could have counted. Its energy hasn't been tested against measurement.", "The remaining notes are on the crystal's structure and ground state.", "r²SCAN can give a metal moments that are too large, or that the real one lacks, and can choose the wrong order."], "structure": {"cell": {"a": 3.246, "c": 13.353}, "sites": [["Zr", "2g", 0, 0, 0.1319], ["Zr", "2g", 0, 0, 0.377], ["Mn", "1c", 0.5, 0.5, 0], ["Ru", "1d", 0.5, 0.5, 0.5], ["Ru", "2h", 0.5, 0.5, 0.2558]], "relaxed_in": "r²SCAN", "starting_structure": "a calculated one from the Alexandria database"}, "values": {"unscreened_plasma_energy_of_free_electrons_eV": 3.89, "least_unscreened_plasma_energy_over_polarisations_eV": 3.69, "polarisation_of_plasmon_and_onset": "none, as they are those of the mean ε", "lowest_plasmon_eV": 12.32, "interband_onset_eV": null, "reflectance_percent": {"450 nm": 49, "550 nm": 52, "633 nm": 53, "650 nm": 54}, "permittivity_at_633_nm": {"ε1": 3.1, "ε2": 22}, "dip_in_reflectance": {"wavelength_nm": 420, "reflectance_percent": 47}, "interband_ε2": {"0.5 eV": 52, "0.75 eV": 43, "1 eV": 39, "1.25 eV": 32, "1.5 eV": 28, "2 eV": 22, "3 eV": 17, "5 eV": 13}, "colour_CIELAB": {"L*": 77, "a*": 0, "b*": 3, "C*": 3}, "sunlight_absorbed_by_an_opaque_piece_percent": 43, "daylight_through_a_10_nm_film_percent": 22, "width_of_hyperbolic_range_eV": 0.0, "absorption_of_a_small_sphere_in_water_um2_per_um3": {"400 to 700 nm": 12, "700 to 1350 nm": 4.6}, "mean_interband_ε2_from_800_to_2500_nm": 38}, "ground_state": {"method": "r²SCAN", "program": "dft", "energy_above_hull_meV_per_atom": 38, "magnetic_order": "ferromagnetic"}, "notes_on_the_results": {"notes": ["The free electrons' plasma energy is 3.89 eV (4.0 across c and 3.7 along c). The mean ε₁ first rises through zero at 0.84 eV, but with an ε₂ of 43 that is too damped to count as a plasmon. The lowest zero that is sharp, or has little loss, is the plasmon at 12.32 eV.", "The mean ε₂ of the transitions between bands is already over 1 at 0.3 eV, the lowest energy that is looked at, so no onset is given. A clear window, in which it stays under 1 just above the plasmon, is looked for only where the plasmon lies under 5 eV.", "At 633 nm, depending on the polarisation, it reflects 55% across c and 50% along c, a contrast of 5 points.", "The absorption of a small sphere of it in water has no strong, clear peak between 0.5 and 5 eV, but rises to 41 μm² per μm³ by 5 eV. The sphere's plasmon needs ε₁ near −3.5 and a small ε₂.", "From 0.83 eV to 1.20 eV, ε₁ is negative for one polarisation and positive for another, and that is the widest of several such stretches. But to count as hyperbolic it has to be larger in size than ε₂ in both, and no such range is 0.05 eV wide. Within that stretch it comes nearest at 0.86 eV, where ε is 2.1 + 39i across c and −2.1 + 49i along c."]}, "run_times": {"this_property": ["r²SCAN single point with independent-particle optics (8 atoms, 968 k-points, 484-point k-mesh for the optics, 140 bands, k·p interpolation between the k-points, spin-polarised): 75 s on 16 vCPUs (AMD EPYC)."]}}